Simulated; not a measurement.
{"formula": "Li6MgH8", "space_group": "Fm-3m", "property": "band gap", "method": {"name": "HSE06, without phonons or spin–orbit coupling, but for the values that name the coupling", "program": "dft", "known_error": "In our tests on crystals other than halides to which it gave 4 to 6 eV, HSE06 missed 14 measured band gaps by 0.4 eV on average, nearly always too narrow, and 28 edges of absorption by as much, either way."}, "values": {"band_gap_eV": 4.73, "gap_type": "direct", "valence_top_at": "Γ", "conduction_bottom_at": "Γ", "least_direct_gap_eV": 4.73, "band_gap_with_spin_orbit_eV": 4.73}, "structure": {"cell": {"a": 8.149}, "sites": [["Li", "24d", 0, 0.25, 0.25], ["Mg", "4a", 0, 0, 0], ["H", "8c", 0.25, 0.25, 0.25], ["H", "24e", 0.2357, 0, 0]], "relaxed_in": "r²SCAN", "starting_structure": "a calculated one, made by putting other elements into a structure from the Materials Project or the Crystallography Open Database and relaxing it with the learned potential PET-OMat"}, "ground_state": {"method": "r²SCAN", "program": "dft", "energy_above_hull_meV_per_atom": 20, "band_gap_eV": 4.33, "magnetic_order": "none"}, "notes_on_the_results": {"notes": ["Spin–orbit coupling doesn't change the gap in r²SCAN on this structure, and so is taken not to change HSE06's."]}, "run_times": {"this_property": ["HSE06 single point with band energies (15 atoms, 4×4×4 k-mesh, bands at 1 k-point): 5 s on 16 vCPUs (Intel Xeon).", "r²SCAN+SOC single point with band energies (15 atoms, 4×4×4 k-mesh, with a search for the band edges over many further k-points): 8 s on 16 vCPUs (Intel Xeon).", "Together these used 3.5 vCPU-minutes.", "Of these, the runs added for a study of the band edges with spin–orbit coupling (methods run: r²SCAN+SOC) used 2.1 vCPU-minutes.", "A calculation may also rest on runs that weren't added for it."]}}